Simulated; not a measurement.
{"formula": "KCrSnO4", "space_group": "Pm", "property": "magnetic ground state among collinear orders", "method": {"name": "r²SCAN+U (U = 1 eV on Cr)", "program": "dft", "known_error": "On oxides and halides with a U in our tests, it told rightly whether a magnet has a net moment or is an antiferromagnet in 158 of 184, missed measured ordered moments by 0.3 μB on average, and gave an order to 10 of 11 that really have none. Its competing phases and elements may have used any of our builds. Put on one zero, their energies agreed within 0.13 meV per atom in nine of ten, but about one magnetic run in fifty ended in another state."}, "notes": ["The moments are spins alone, and a site's is that within a sphere whose radius is about 0.4 of its atom's shortest bond.", "The values with spin–orbit coupling rest on a further run, with no atom moved and the spins started along c. All the others leave it out.", "In our tests on oxides, the gap in r²SCAN with a U missed measured ones by 0.5 eV on average, and was about as often too wide as too narrow."], "caution": "Some of these results are doubtful; see the notes after them.", "structure": {"cell": {"a": 5.266, "b": 3.113, "c": 6.531, "beta": 104.96}, "sites": [["K", "1a", 0, 0, 0], ["Cr", "1a", 0.15, 0, 0.5098], ["Sn", "1b", 0.6435, 0.5, 0.4911], ["O", "1a", 0.5334, 0, 0.6635], ["O", "1a", 0.7725, 0, 0.3323], ["O", "1b", 0.035, 0.5, 0.6645], ["O", "1b", 0.2488, 0.5, 0.3427]], "relaxed_in": "r²SCAN+U (U = 1 eV on Cr)", "starting_structure": "a calculated one, made by putting other elements into a structure from the Materials Project or the Crystallography Open Database and relaxing it with the learned potential PET-OMat"}, "values": {"magnetic_order": "antiferromagnetic", "kind_of_order_is_decided_in_this_method": true, "net_moment_μB_per_formula_unit": 0.0, "site_moments_μB": {"Cr": [2.48, -2.48]}, "with_spin_orbit": {"sizes_of_spin_moments_μB": {"Cr": 2.48}}, "without_it_on_the_same_k_points": {"sizes_of_spin_moments_μB": {"Cr": 2.48}}, "list_of_orders": [{"order": "spins opposed in none of the Cr–Cr pairs at 3.11 Å, all at 5.27 Å and all at 6.53 Å", "energy_meV_per_magnetic_atom": -5.7}, {"order": "the ground state's order (spins opposed in none of the Cr–Cr pairs at 3.11 Å, all at 5.27 Å and none at 6.53 Å)", "energy_meV_per_magnetic_atom": -5.7}, {"order": "spins opposed in none of the Cr–Cr pairs at 3.11 Å, all at 5.27 Å and half at 6.53 Å", "energy_meV_per_magnetic_atom": -5.7}, {"order": "parallel spins", "energy_meV_per_magnetic_atom": 0}, {"order": "spins opposed in all of the Cr–Cr pairs at 3.11 Å, all at 5.27 Å and none at 6.53 Å", "energy_meV_per_magnetic_atom": 11.1}]}, "ground_state": {"method": "r²SCAN+U", "program": "dft", "energy_above_hull_meV_per_atom": 19}, "notes_on_the_results": {"notes": ["By their coarse meshes of k-points, the list's energies can be several meV off.", "Spins are parallel out to 3.11 Å, and opposed in all of the Cr–Cr pairs at 5.27 Å and in all at 6.12 Å. The spins form alternating (100) layers, 5.1 Å apart.", "This is the lowest state found from 11 collinear starts. The list's distances and energies, per Cr, are from rougher runs with fewer k-points, on the structure relaxed from parallel spins. With the full k-points, and relaxed only where that promised a gain, this state lies 5.7 meV per Cr below parallel spins. Relaxing this order promised next to no gain, so its structure is the one to which the parallel start relaxed. The list leaves out further states, from 0.0 up."]}}